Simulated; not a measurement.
{"formula": "LaMn2Rh3", "space_group": "P6/mmm", "property": "orbital make-up of the electronic states", "method": {"name": "r²SCAN, with Löwdin's projections of the states", "program": "our DFT code", "known_error": "In our tests on 61 crystals, our DFT code and VASP agreed within 0.05 eV on a centre and 1 point on a share nine times in ten, but another choice of orbitals often changes a share by 10 to 60% of itself, and typically moves a centre by 0.1 eV, or by 0.3 for an early metal's d and 0.7 for a metal's p."}, "notes": ["Our DFT code projects the states on free atoms' orbitals, made orthogonal by Löwdin's method, and our own script averages over energy, so counts and shares are approximate.", "A shell's centre is the mean energy of the middle 80% of its filled states, over all its element's atoms, and its marks are the means around their 10% and 90% points. Its count includes its share of the bonds, so a formally empty shell has one too.", "Energies are from the Fermi level, and states are counted down to −12 eV, or −17 for La 5d. A shell may have gaps between its marks, so its centre is a mean and needn't be a level. Weight in a distant band can pull a mark far out, and the centre too.", "Densities of states are of both spins, and are converged to about 5%, except beside narrow peaks and in dips. Those at the Fermi level are averaged over about 0.1 eV, so beside a steep edge they take in its tail.", "The rest of the states lies in shells that aren't named, such as most elements' outer s, or in no orbital, as between the atoms. Most metals' empty p shells aren't projected on, so their neighbours' counts and shares take in part of that weight.", "The d shell of La is wide enough to take in part of the neighbours' states, so its weight in the filled states and at the Fermi level can be too high.", "The f shell of La is empty in the free atom, so its count is mixed in from other states, and its weight in the filled states and at the Fermi level depends much on the projection.", "The remaining notes are on the crystal's structure and ground state.", "r²SCAN can give a metal moments that are too large, or that the real one lacks, and can choose the wrong order.", "r²SCAN's large moments on Mn made several metals' volumes over 5% too large in our tests."], "caution": "The crystal's structure or ground state is in some doubt; see the notes after the results.", "values": {"filled_shells": {"La 5d": {"electrons_per_atom": 2.2, "centre_eV": -2.57, "lower_mark_eV": -4.7, "upper_mark_eV": -0.6}, "La 4f": {"electrons_per_atom": 0.2, "centre_eV": -1.86, "lower_mark_eV": -3.9, "upper_mark_eV": -0.4}, "Mn 3d": {"electrons_per_atom": 5.5, "centre_eV": -3.09, "lower_mark_eV": -4.5, "upper_mark_eV": -1.1}, "Rh 4d": {"electrons_per_atom": 8.4, "centre_eV": -2.45, "lower_mark_eV": -4.4, "upper_mark_eV": -0.8}}, "states_at_the_fermi_level_per_eV_per_atom": 0.61, "mean_states_per_eV_per_atom_in_ranges_from_the_fermi_level": {"−1.5 to 0 eV": 1.1, "−0.3 to 0 eV": 0.65, "0 to 0.3 eV": 0.58, "0 to 1.5 eV": 0.69}, "shares_at_the_fermi_level_percent": {"Rh 4d": 43, "Mn 3d": 22, "La 5d": 14, "La 4f": 1, "the rest": 19}, "states_at_the_fermi_level_per_eV_per_atom_of_its_element": {"La 5d": 0.52, "La 4f": 0.055, "Mn 3d": 0.41, "Rh 4d": 0.53}}, "structure": {"cell": {"a": 5.504, "c": 4.021}, "sites": [["La", "1a", 0, 0, 0], ["Mn", "2c", "1/3", "2/3", 0], ["Rh", "3g", 0.5, 0, 0.5]], "relaxed_in": "r²SCAN", "starting_structure": "a calculated one from the Alexandria database"}, "ground_state": {"method": "r²SCAN", "program": "our DFT code", "energy_above_hull_meV_per_atom": 78, "magnetic_order": "antiferromagnetic"}, "notes_on_the_results": {"notes": ["Within 1.5 eV of the Fermi level the density of states, per eV and atom and averaged over about 0.1 eV, is highest (1.61) at −0.85 eV. Within 1.5 eV of the Fermi level it is lowest (0.57) at +0.15 eV.", "The remaining notes are on the crystal's structure and ground state.", "In its magnetic order, a distortion shifts atoms by up to 0.02 Å, which is averaged out in the structure that is given."]}, "run_times": {"this_property": ["Our DFT code, r²SCAN single point with density of states (12 atoms, 8×8×8 k-mesh, 15×15×15 k-mesh for the density of states, spin-polarised): 1.9 min on 16 vCPUs (AMD EPYC)."]}}